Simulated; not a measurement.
{"series": "O in place of the N on the dangling bonds in a stack of SiO₂ on the polar faces of GaN", "what_changes": "the site", "about": "These values are gathered from the members' own records, and the series may have further members that aren't given here. A pair of members is compared in the methods that have both. The methods disagree on it if two put it in opposite orders, each by more than any stated margin, and it's otherwise too close to tell if one is within that margin. Signs are counted likewise. A percentage is null where the mean size is within the margin. Agreement between methods doesn't show that they're right.", "quantities": [{"quantity": "the energy that passivation takes up, in eV, with atoms exchanged with their elements and the Fermi level at mid-gap in GaN", "methods_and_checks": ["Plane-wave PAW DFT, with waves that fade out about a cutoff of 510 eV and end at 561, the one k-point (¼, ¼, ¼) and 0.01 eV of Gaussian smearing. The meta-GGA r²SCAN and the screened hybrid HSE06 each relaxed all the atoms, at a fixed lattice. The learned potential PET-MAD proposed the forms. Each defect is in its lowest held charge, and a group such as OH is whole unless a note says otherwise. A layer's band edges are calculated apart, in the same functional on a k-mesh, and lined up by the potential at its inner atoms. They are the bulk material's, and lack a thin layer's confinement, though a monolayer's are those of the lone sheet. A crystal's have r²SCAN's shift from spin–orbit coupling, which nothing else has, and a glass's lie in the tails of its bands. Against 10 measured activation energies of H₂'s reaction with dangling bonds and of the H's loss, with zero-point terms, HSE06 was 0.35 eV off on average (16% of their size). That missed our marks, but beat predicting no change between like cases. The others' mean misses were: HISS 0.36 eV (17%), r²SCAN 0.39 eV (18%). At the Si and Ge of a channel, its barriers counted from H₂ in the gas were on average 0.33 eV too low (21%), and its energies to free an H atom 0.48 eV too high (18%). Some of the measured barriers count from H₂ dissolved in the oxide, which could move that first error by 0.1 eV (6%) either way. Those are all in Si, SiGe, SiC or SiO₂, and no other material's, passivant's or step's energy was checked. r²SCAN's anharmonic X–H stretches were on average 2.6% from 12 measured ones, some of them on free surfaces. That failed our check, as it did no better between like cases than predicting no change. Against 10 measured levels of dangling bonds at Si and SiC under SiO₂, HSE06 was 0.58 eV off on average (28% of the gap). That failed our check, as it did no better between like cases than predicting no change. On Si its +1/0 levels were on average 0.31 eV too low (28%), and its 0/−1 levels 0.13 eV too high (12%). On SiC those of a C adatom over a second-layer C, which may not be the measured centre, were 2.01 eV too high (62%). On the hollow site, which was tried afterwards, its +1/0 level was 0.43 eV too low (13%), and its 0/−1 level 0.92 eV too high (28%). Against 46 measured levels of main-group defects in bulk crystals, placed in the middle of such stacks' channels, HSE06 gave a value for 43, and was 0.13 eV off on average (7% of the gap). That missed our marks, but beat predicting no change between like cases. Against 24 measured levels of transition metals placed likewise, HSE06 was 0.18 eV off on average (13% of the gap). That passed our check. Against 9 measured levels in insulators, which are less surely assigned, HSE06 gave a value for 7, and was 0.54 eV off on average (8% of the insulator's calculated gap), mostly too low. That missed our marks, but beat predicting no change between like cases. Against 36 measured valence offsets at insulators, HSE06 was 0.73 eV off on average (36% of their size), mostly too low. That missed our marks, but beat predicting no change between like cases. HSE06's isotropic hyperfine couplings were a median of 22% from 9 measured ones. That missed our marks, but beat predicting no change between like cases. For SiO₂ on the polar faces of GaN, the HSE06 barrier for holes from GaN into amorphous SiO₂, at its (0001) face, is 1.16 eV (53%) under the median of 4 laboratories' measurements, which span 1.4 eV. For SiO₂ on the polar faces of GaN, the HSE06 barrier for holes from GaN into amorphous SiO₂, at its (000-1) face, is 1.60 eV (60%) under the median of 2 laboratories' measurements, which span 1.1 eV. For SiO₂ on the polar faces of GaN, the HSE06 barrier for electrons from GaN into amorphous SiO₂, at its (0001) face, is 0.31 eV (11%) over one laboratory's measurement. For SiO₂ on the polar faces of GaN, the HSE06 barrier for electrons from GaN into amorphous SiO₂, at its (000-1) face, is 1.10 eV (52%) over one laboratory's measurement."], "members": [{"member": "a dangling bond on N, backed by three Ga, at H173, 1.1 Å into the GaN from interface 2, the N face, (000-1), of GaN under SiO₂", "HSE06": -4.41, "HISS": -4.46, "r²SCAN": -4.32}, {"member": "a dangling bond on N, backed by three Ga, at H174, 1.0 Å into the GaN from interface 2, the N face, (000-1), of GaN under SiO₂", "HSE06": -4.32, "HISS": -4.38, "r²SCAN": -4.23}, {"member": "a dangling bond on N, backed by three Ga, at H176, 1.1 Å into the GaN from interface 2, the N face, (000-1), of GaN under SiO₂", "HSE06": -4.38, "HISS": -4.44, "r²SCAN": -4.29}], "agreement": {"margin": 0.05, "all methods": {"on_each_member's_sign": {"agree": 3, "disagree": 0}, "on_each_pair's_order": {"agree": 2, "disagree": 0, "too_close_to_tell": 1}}, "HISS against HSE06": {"on_each_member's_sign": {"agree": 3, "disagree": 0}, "on_each_pair's_order": {"agree": 2, "disagree": 0, "too_close_to_tell": 1}, "mean_difference": -0.0567, "mean_absolute_difference_as_percent_of_the_mean_size": 1.3, "mean_absolute_difference_in_changes_between_members_as_percent_of_their_mean_size": 11.1}, "r²SCAN against HSE06": {"on_each_member's_sign": {"agree": 3, "disagree": 0}, "on_each_pair's_order": {"agree": 2, "disagree": 0, "too_close_to_tell": 1}, "mean_difference": 0.09, "mean_absolute_difference_as_percent_of_the_mean_size": 2.1, "mean_absolute_difference_in_changes_between_members_as_percent_of_their_mean_size": 0.0}}}]}